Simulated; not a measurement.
{"series": "Defects between the atoms in β-Ga2O3, at a charge of +1, as scatterers of heat", "what_changes": "the guest", "about": "These values are gathered from the members' own records, and the series may have further members that aren't given here. A pair of members is compared in the methods that have both. The methods disagree on it if two put it in opposite orders, each by more than any stated margin, and it's otherwise too close to tell if one is within that margin. Signs are counted likewise. A percentage is null where the mean size is within the margin. Agreement between methods doesn't show that they're right.", "quantities": [{"quantity": "the thermal resistivity that 1e20 defects per cm³ add at 300 K, in m K/kW", "methods_and_checks": ["Each value is from VASP's force constants in that method, our T-matrix for one defect, and phono3py's Boltzmann equation, with our own sum over the three lowest branches. HSE06 and PBEsol take part of their force constants from r²SCAN, so the three aren't independent. Scattering by free carriers is left out, and for dopants that give them the measured added resistivity is typically four times r²SCAN's. For other impurities r²SCAN's is typically off by a factor of 1.6, either way. Both missed our pass mark of 1.5. Defects nearly always lower the conductivity, so the tally of signs says little here."], "members": [{"member": "H", "note": "It's rough in PBEsol, for a reason that its own record gives.", "r²SCAN": 3.5, "HSE06": 3.24, "PBEsol": 8.04}, {"member": "Li", "r²SCAN": 7.57, "HSE06": 7.13, "PBEsol": 8.31}, {"member": "Fe", "note": "It's rough in every method, for a reason that its own record gives.", "r²SCAN": 16.6, "HSE06": 17.5, "PBEsol": 18.1}, {"member": "Cu", "r²SCAN": 10.5, "HSE06": 10.6, "PBEsol": 11.1}], "agreement": {"all methods": {"on_each_member's_sign": {"agree": 4, "disagree": 0}, "on_each_pair's_order": {"agree": 6, "disagree": 0}}, "HSE06 against r²SCAN": {"on_each_member's_sign": {"agree": 4, "disagree": 0}, "on_each_pair's_order": {"agree": 6, "disagree": 0}, "mean_difference": 0.075, "mean_absolute_difference_as_percent_of_the_mean_size": 4.5, "mean_absolute_difference_in_changes_between_members_as_percent_of_their_mean_size": 10.4}, "PBEsol against r²SCAN": {"on_each_member's_sign": {"agree": 4, "disagree": 0}, "on_each_pair's_order": {"agree": 6, "disagree": 0}, "mean_difference": 1.84, "mean_absolute_difference_as_percent_of_the_mean_size": 19.3, "mean_absolute_difference_in_changes_between_members_as_percent_of_their_mean_size": 29.8}}}, {"quantity": "the fall in the conductivity, as a mean over directions, at 300 K with 1e20 defects per cm³, in per cent", "methods_and_checks": ["Each value is from VASP's force constants in that method, our T-matrix for one defect, and phono3py's Boltzmann equation, with our own sum over the three lowest branches. HSE06 and PBEsol take part of their force constants from r²SCAN, so the three aren't independent. Scattering by free carriers is left out, and for dopants that give them the measured added resistivity is typically four times r²SCAN's. For other impurities r²SCAN's is typically off by a factor of 1.6, either way. Both missed our pass mark of 1.5. Defects nearly always lower the conductivity, so the tally of signs says little here."], "members": [{"member": "H", "note": "It's rough in PBEsol, for a reason that its own record gives.", "r²SCAN": 6.2, "HSE06": 5.1, "PBEsol": 12.2}, {"member": "Li", "r²SCAN": 12.6, "HSE06": 10.5, "PBEsol": 12.5}, {"member": "Fe", "note": "It's rough in every method, for a reason that its own record gives.", "r²SCAN": 24.0, "HSE06": 22.3, "PBEsol": 23.7}, {"member": "Cu", "r²SCAN": 16.7, "HSE06": 14.8, "PBEsol": 16.0}], "agreement": {"margin": 1.0, "all methods": {"on_each_member's_sign": {"agree": 4, "disagree": 0}, "on_each_pair's_order": {"agree": 5, "disagree": 0, "too_close_to_tell": 1}}, "HSE06 against r²SCAN": {"on_each_member's_sign": {"agree": 4, "disagree": 0}, "on_each_pair's_order": {"agree": 6, "disagree": 0}, "mean_difference": -1.7, "mean_absolute_difference_as_percent_of_the_mean_size": 11.4, "mean_absolute_difference_in_changes_between_members_as_percent_of_their_mean_size": 5.6}, "PBEsol against r²SCAN": {"on_each_member's_sign": {"agree": 4, "disagree": 0}, "on_each_pair's_order": {"agree": 5, "disagree": 0, "too_close_to_tell": 1}, "mean_difference": 1.22, "mean_absolute_difference_as_percent_of_the_mean_size": 11.9, "mean_absolute_difference_in_changes_between_members_as_percent_of_their_mean_size": 35.3}}}]}